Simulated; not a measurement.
{"formula": "RbAs", "space_group": "P2_12_12_1", "property": "electronic permittivity and Born charges", "method": {"name": "HSE06 perturbation theory, with the ions held, on the structure from r²SCAN+rVV10", "program": "dft", "known_error": "In our tests of HSE06 on 19 crystals without moments, the electronic permittivity was typically 2% from the measured one, and at worst 35% too low."}, "notes": ["The structure's stability wasn't tested in HSE06."], "caution": "Some of these results are doubtful; see the notes after them.", "structure": {"cell": {"a": 6.56, "b": 6.88, "c": 11.98}, "sites": [["Rb", "4a", 0.0959, 0.1122, 0.4153], ["Rb", "4a", 0.1723, 0.3378, 0.78], ["As", "4a", 0.0913, 0.5727, 0.5286], ["As", "4a", 0.1738, 0.1811, 0.1086]], "relaxed_in": "r²SCAN+rVV10", "starting_structure": "a measured one from the Crystallography Open Database"}, "values": {"electronic_permittivity": null, "refractive_index": null, "principal_refractive_indices": null, "birefringence": null, "reflectance_below_the_gap": null, "electronic_polarisability_Å3_per_formula_unit": null, "electronic_permittivity_tensor": null, "born_charges_e": null}, "ground_state": {"method": "r²SCAN+rVV10", "program": "dft", "energy_above_hull_meV_per_atom": 0, "magnetic_order": "none"}, "notes_on_the_results": {"notes": ["Those differ slightly, which adds to the error of any difference between the runs, and can by itself fail a check.", "The numbers that follow are only as calculated, and are too unsure to count as results. The response to a field didn't converge with the k-points of our usual mesh, and no finer one was run.", "Electronic permittivity ε∞, with the ions held: 8.25 along a, 4.83 along b and 4.81 along c, with a mean of 5.96. Well below the gap and above the vibrations, the mean gives a refractive index of 2.442, and the birefringence is 0.681.", "Born charges in e, as means over directions: Rb1 +1.14 (principal values +0.91, +1.10 and +1.42), Rb2 +1.18 (principal values +0.87, +1.22 and +1.45), As1 −1.13 (principal values −1.53, −1.40 and −0.46), As2 −1.20 (principal values −1.54, −1.43 and −0.62).", "Where the gap without exact exchange is narrow or closed, as it is here, HSE06's electronic permittivity can be far off.", "The remaining notes are on the crystal's structure and ground state.", "At its size, the gap in r²SCAN+rVV10 is typically 20 to 40% too narrow, by our tests, and can be under half the real one."]}, "run_times": {"this_property": ["HSE06 single point (16 atoms, 18 k-points): 43 s on 16 vCPUs (AMD EPYC).", "HSE06 DFPT permittivity and Born charges with their ground state (16 atoms, 18 k-points): 68 min on 32 vCPUs (Intel Xeon).", "r²SCAN DFPT permittivity and Born charges with their ground state (16 atoms, 18 k-points): 2.0 min on 16 vCPUs (AMD EPYC).", "r²SCAN DFPT permittivity and Born charges with their ground state (16 atoms, 48 k-points, further k-points of its own for the field's response): 3.3 min on 4 vCPUs (Intel Xeon 6975P-C).", "Together these used 37 vCPU-hours."]}}